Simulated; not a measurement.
{"formula": "Co6Al5Ge", "space_group": "Cmmm", "property": "altermagnetism and spin splitting", "method": {"name": "r²SCAN", "program": "dft", "known_error": "Its classing of a given order agreed with a second analysis for all 137 antiferromagnets in our tests, so it is as sure as the calculated order and structure."}, "notes": ["The remaining notes are on the crystal's structure and ground state.", "r²SCAN puts the magnetic metals Cr, Fe and Co too low in energy beside many of their compounds, so one that has been made can seem unstable, most of all where that element is among its competing phases.", "r²SCAN can give a metal moments that are too large, or that the real one lacks, and can choose the wrong order."], "caution": "The crystal's structure or ground state is in some doubt; see the notes after the results.", "values": {"is_altermagnet": false, "largest_spin_moment_within_a_sphere_μB": 0.71}, "structure": {"cell": {"a": 3.999, "b": 12, "c": 5.723}, "sites": [["Co", "4k", 0, 0, 0.2547], ["Co", "8n", 0, 0.3354, 0.2516], ["Al", "2b", 0.5, 0, 0], ["Al", "4i", 0, 0.1671, 0], ["Al", "4j", 0, 0.1699, 0.5], ["Ge", "2c", 0.5, 0, 0.5]], "relaxed_in": "r²SCAN", "starting_structure": "a calculated one from the Alexandria database"}, "ground_state": {"method": "r²SCAN", "program": "dft", "energy_above_hull_meV_per_atom": 9, "magnetic_order": "antiferromagnetic"}, "notes_on_the_results": {"notes": ["In the calculated order, spins are opposed in half of the Co1–Co2 pairs at 2.81 Å and in none of the Co2–Co2 pairs at 2.84 Å. An element's sites are numbered as they come in the structure. The real crystal's pattern can be another.", "It isn't an altermagnet, since a translation takes one spin's atoms to the other's, which makes the two spins' bands the same at every k-point. None of the orders that were searched is one.", "The remaining notes are on the crystal's structure and ground state.", "In its magnetic order, a distortion strains the crystal by up to 1.3%, which is averaged out in the structure that is given."]}}